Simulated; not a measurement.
{"formula": "Pb9As4S15", "space_group": "R3m", "property": "relaxed structure and formation energy", "method": {"name": "r²SCAN+rVV10", "program": "dft", "known_error": "On compounds with a large volume per atom in our tests, it missed measured formation enthalpies by 0.06 eV per atom and volumes by 1.7% on average. Its competing phases and elements may have used any of our builds. Put on one zero, their energies agreed within 0.13 meV per atom in nine of ten, but about one magnetic run in fifty ended in another state."}, "notes": ["A learned potential took the relaxation's first steps, and DFT finished it. No distortion of lower symmetry was looked for, except any that an order of spins or orbitals brings, so the crystal may be unstable against one.", "The values with spin–orbit coupling rest on a further run, with no atom moved. All the others leave it out. In our tests on four compounds of Pb, formation energies lay 0.12 eV per atom below measured enthalpies on average without the coupling, and 0.03 below with it.", "The hull is built from a list of measured and predicted phases of these elements, in the same method. Most of those were relaxed by a learned potential and then loosely by DFT, which in a few left the potential's cell as it was.", "Without spin–orbit coupling, which lowers free atoms of Tl, Pb, Bi and Po, the cohesive energy is too high.", "A label such as Pb1 counts that element's sites, in the structure's order.", "The formation energy is relative to fcc Pb, grey As and orthorhombic S₈.", "Our list of phases has no other structure of this formula, so none was compared.", "Without spin–orbit coupling, the gap in r²SCAN+rVV10 of a compound of Pb, Bi or Po can be far wider than the real one, as it is in PbTe and Bi₂Te₃.", "With spin–orbit coupling a gap in r²SCAN+rVV10 is usually too narrow, so it needn't be nearer the real one than the gap without."], "caution": "Some of these results are doubtful; see the notes after them.", "structure": {"cell": {"a": 17.784, "c": 7.796}, "sites": [["Pb", "9b", 0.0866, 0.9134, 0], ["Pb", "18c", 0.1083, 0.4228, 0.1564], ["As", "3a", 0, 0, 0.5485], ["As", "9b", 0.1887, 0.8113, 0.7117], ["S", "9b", 0.1487, 0.8513, 0.2618], ["S", "9b", 0.2487, 0.7513, 0.8768], ["S", "9b", 0.2687, 0.7313, 0.3542], ["S", "18c", 0.0326, 0.42, 0.5]], "relaxed_in": "r²SCAN+rVV10", "before_relaxation": {"source": "a measured one from the Crystallography Open Database", "space_group": "R3m", "cell": {"a": 17.758, "c": 7.807}, "sites": [["Pb", "9b", 0.0872, 0.9128, 0], ["Pb", "18c", 0.1087, 0.4231, 0.1577], ["As", "3a", 0, 0, 0.5483], ["As", "9b", 0.1892, 0.8108, 0.7069], ["S", "9b", 0.1484, 0.8516, 0.2614], ["S", "9b", 0.2478, 0.7522, 0.8755], ["S", "9b", 0.2676, 0.7324, 0.3544], ["S", "18c", 0.033, 0.4209, 0.4999]]}}, "values": {"formation_energy_eV_per_atom": -0.501, "energy_above_hull_meV_per_atom": 3, "cohesive_energy_eV_per_atom": 3.58, "band_gap_eV": 1.81, "gap_is_direct": false, "least_direct_gap_eV": 1.87, "density_g_per_cm3": 6.17, "volume_Å3_per_atom": 25.42, "magnetic_order": "none", "formation_energy_with_spin_orbit_eV_per_atom": -0.423, "band_gap_with_spin_orbit_eV": 1.55, "least_direct_gap_with_spin_orbit_eV": 1.66, "dimensions_of_bonding": 3, "is_polar": true, "nearest_neighbours_Å": {"As–S": 2.25, "Pb–S": 2.79}, "neighbours": {"Pb1": "5 S (1 at 2.80, 2 at 2.91 and 2 at 3.11 Å) [2 more S at 3.42 Å]", "Pb2": "7 S at 2.79 to 3.15 Å", "As1 and As2": "3 S at 2.25 to 2.29 Å [AsS₃ trigonal pyramid]", "S1": "5 Pb (2 at 2.79, 1 at 2.80 and 2 at 3.14 Å)", "S2 and S4": "1 As at 2.25 to 2.29 Å and 4 Pb at 2.91 to 3.15 Å", "S3": "1 As at 2.27 Å and 2 Pb at 2.97 Å"}, "shortest_distances_of_other_pairs_Å": {"Pb–Pb": 3.67}, "lowest_mixture_of_other_formulas": [{"formula": "Pb2As2S5", "space_group": "P2_1", "share_of_atoms": 0.643, "formation_energy_eV_per_atom": -0.411, "structure_is_from": "the Materials Project"}, {"formula": "PbS", "space_group": "Fm-3m", "share_of_atoms": 0.357, "formation_energy_eV_per_atom": -0.671, "structure_is_from": "the Materials Project"}], "energy_above_that_mixture_meV_per_atom": 3}, "measured": ["Measured at an unlisted temperature: a = 17.758 Å and c = 7.807 Å (Ribar and Nowacki, Zeitschrift für Kristallographie, 1969; COD 9008157). The relaxed volume is 0.1% larger. In the measured cell, the relaxed fractional coordinates put every atom within 0.04 Å of its measured place.", "Measured: band gap 1.59 eV (gratonite, powder, diffuse reflectance spectroscopy).", "Measured: band gap 1.6 eV (gratonite).", "Measured: density 6.22 g/cm³ (gratonite, specific gravity of mineral).", "Measured: density 6.18 g/cm³ (gratonite, rhombohedral, calculated from X-ray cell).", "Measured: density 6.22 g/cm³ (gratonite).", "Measured: volume 25.38 Å³/atom (diffraction)."], "notes_on_the_results": {"notes": ["Through its 5 S, Pb1 shares edges with 4 Pb and 1 As, and corners with 8 Pb (Pb–S–Pb 96 to 166°) and 2 As. Through its 7 S, Pb2 shares faces with 3 Pb, edges with 2 Pb and 1 As, and corners with 8 Pb and 3 As. Through its 3 S, As1 shares corners with 6 Pb. Through its 3 S, As2 shares edges with 3 Pb, and corners with 6 Pb.", "No moments survive from a start with parallel spins.", "The band gap is indirect, from a point near k = (0.59, 0.01, 0.35) to a point near k = (0, 1, 0.15). The least direct gap lies at a point near k = (1, 0, 0.24). Here k is in the reciprocal axes of the conventional cell.", "Its band edges weren't searched for again with spin–orbit coupling, so its gap with that may be too wide."]}, "run_times": {"relaxation_and_ground_state": ["The learned potential PET-MAD, first guess at the structure, which DFT may not use (28 atoms): 13 s on 4 vCPUs (Intel Xeon).", "r²SCAN+rVV10 single point, 2 runs (28 atoms, 3×3×3 k-mesh): 34 s (spin-polarised) and 40 s on 4 vCPUs (Intel Xeon).", "r²SCAN+rVV10 relaxation, 2 runs (28 atoms): 24 s (80 k-points, 2 steps) and 32 s (3×3×3 k-mesh, 9 steps) on 16 vCPUs (AMD EPYC).", "r²SCAN+rVV10 single point with band energies, 3 runs (28 atoms, 3×3×3 k-mesh): from 28 s (bands at 29 k-points) to 51 s (bands at 62 k-points) on 16 vCPUs (AMD EPYC), summing to 1.8 min.", "r²SCAN+rVV10 single point with band energies (28 atoms, 3×3×3 k-mesh, bands at 19 k-points): 3 s on one H100 GPU.", "r²SCAN+rVV10+SOC single point with band energies (28 atoms, 3×3×3 k-mesh, bands at 11 k-points): 49 s on 16 vCPUs (AMD EPYC).", "Together these used 63 vCPU-minutes and 3 s of an H100."]}}